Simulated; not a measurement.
{"material": "amorphous Al₀.₅Ba₀.₅O₀.₇₆N₀.₃₃ on GaN", "family": "amorphous insulators on GaN and silicon carbide", "design": {"channel": "GaN", "host": "Ba", "guest": "Al", "share": 0.5, "nitrogen": 0.3}, "what": "one periodic stack of amorphous Al₀.₅Ba₀.₅O₀.₇₆N₀.₃₃ and GaN(0001), with two interfaces", "formula": "Al28Ba28Ga120H18N140O49", "method": "Quenched from the melt with the learned potential PET-MAD, and partly relaxed in r²SCAN with the channel's inner planes held. The barriers use this stack's line-up, HSE06 edges for the channel, and dielectric-dependent PBE0 edges for the vibrating glass. The channel is two mirrored halves, whose backs are capped with hydrogen and face each other across a gap.", "check_against_measurements": {"summary": "Barriers for holes were compared with 18 photoemission values from three groups, mostly of simple oxides on GaN. A change of insulator within one group's values was 0.63 eV off, against 1.03 eV for predicting no change, but among the metal oxides alone it was hardly better than predicting no change. Barriers for electrons failed the same check (1.6 eV off, no better than no change), and oxynitrides, the interface's own dipole and the other properties are unchecked.", "properties": {"barrier for holes": {"bar": "missed, with an error in a change of 0.63 eV, where 0.5 was allowed and predicting no change gives 1.03", "least_change_taken_as_resolved": "0.65 eV"}}, "failed": {"barrier for electrons": "an error in a change of 1.63 eV, against a bar of 0.50 and 1.60 for predicting no change"}}, "known_limit": "Against 12 measured cases on GaN and SiC, ten of this method's conduction edges were within about 0.8 eV, as often high as low. MgO's was about 3 eV too low, and that of an oxide of Al and Ti 1.5 eV too high. So a change in the barrier for electrons between insulators was no better than predicting none.", "caveats": ["By our own rule, a cell is partly crystallised if its cations' strongest Bragg peak is over half a perfect crystal's. Glassy ones have 0.15 to 0.4 of it, and some lie between.", "The hybrid's gaps of these glasses can miss those of real films by about 2 eV either way. Silica's is 9.9 eV against a measured 8.9 (Afanas'ev and Stesmans, 2000), and MgO's barriers on GaN are 2.3 eV for holes and 0.1 for electrons, against a measured 1.2 and 2.8 (Supardan and colleagues, 2019)."], "against_photoemission": "This very pair wasn't compared. In the check's Al₂O₃ on GaN, the insulator's conduction edge over the channel's valence edge is 0.13 eV above the median of 3 series of measurements (whose values span 0.8 eV), and the barrier for holes is within 0.1 eV of the median of 2 series of measurements (whose values span 0.8 eV). In the check's Al₀.₆₄Ti₀.₃₆O₁.₆₈ on GaN, the insulator's conduction edge over the channel's valence edge is 1.55 eV above one group's measured value, and the barrier for holes is 0.66 eV above one group's measured value. Nitrogen moves the valence edge, and this design may miss by another amount.", "quench_ps": 13.8, "partly_crystallised": false, "strongest_bragg_peak_of_the_cations": 0.236, "barriers_ev": {"electrons": 0.56, "holes": -0.328}, "r2scan_gap_at_one_k_point_ev": 1.426, "largest_force_left_ev_angstrom": 0.156, "structure_from_learned_potential": {"lattice_angstrom": [[9.567, 5.524, 0.0], [-9.567, 5.524, 0.0], [0.0, 0.0, 53.152]], "sites_fractional": [["Ga", 0.9995, 0.5032, 0.5275], ["Ga", 0.1721, 0.8377, 0.5296], ["Ga", 0.0052, 0.0051, 0.529], ["Ga", 0.1746, 0.3366, 0.528], ["Ga", 0.3342, 0.6714, 0.5284], ["Ga", 0.3391, 0.1695, 0.5297], ["Ga", 0.4994, 0.4988, 0.5254], ["Ga", 0.6613, 0.8361, 0.5289], ["Ga", 0.5, 0.0069, 0.5289], ["Ga", 0.6728, 0.3388, 0.5297], ["Ga", 0.838, 0.6707, 0.5276], ["Ga", 0.8352, 0.1693, 0.5164], ["N", 0.1665, 0.6685, 0.5159], ["N", 0.3336, 0.0031, 0.5156], ["N", 0.1705, 0.1686, 0.516], ["N", 0.3355, 0.5057, 0.5152], ["N", 0.5004, 0.8391, 0.5155], ["N", 0.5038, 0.3325, 0.5153], ["N", 0.6693, 0.6723, 0.517], ["N", 0.8349, 0.9998, 0.5165], ["N", 0.6685, 0.1714, 0.5147], ["N", 0.8343, 0.5033, 0.5152], ["N", 0.0014, 0.8379, 0.5163], ["N", 0.0056, 0.3374, 0.516], ["Ga", 0.1675, 0.6683, 0.4794], ["Ga", 0.3326, 0.0002, 0.4795], ["Ga", 0.168, 0.1666, 0.4795], ["Ga", 0.3339, 0.5017, 0.4789], ["Ga", 0.4995, 0.8341, 0.4793], ["Ga", 0.4999, 0.3318, 0.4791], ["Ga", 0.6674, 0.6674, 0.4794], ["Ga", 0.8337, 0.9953, 0.4782], ["Ga", 0.6619, 0.167, 0.4779], ["Ga", 0.8326, 0.4999, 0.479], ["Ga", 0.001, 0.8336, 0.4796], ["Ga", 0.0052, 0.3384, 0.4779], ["N", 0.0, 0.5, 0.467], ["N", 0.1667, 0.8333, 0.467], ["N", 0.0, 0.0, 0.467], ["N", 0.1667, 0.3333, 0.467], ["N", 0.3333, 0.6667, 0.467], ["N", 0.3333, 0.1667, 0.467], ["N", 0.5, 0.5, 0.467], ["N", 0.6667, 0.8333, 0.467], ["N", 0.5, 0.0, 0.467], ["N", 0.6667, 0.3333, 0.467], ["N", 0.8333, 0.6667, 0.467], ["N", 0.8333, 0.1667, 0.467], ["Ga", 0.0, 0.5, 0.4301], ["Ga", 0.1667, 0.8333, 0.4301], ["Ga", 0.0, 0.0, 0.4301], ["Ga", 0.1667, 0.3333, 0.4301], ["Ga", 0.3333, 0.6667, 0.4301], ["Ga", 0.3333, 0.1667, 0.4301], ["Ga", 0.5, 0.5, 0.4301], ["Ga", 0.6667, 0.8333, 0.4301], ["Ga", 0.5, 0.0, 0.4301], ["Ga", 0.6667, 0.3333, 0.4301], ["Ga", 0.8333, 0.6667, 0.4301], ["Ga", 0.8333, 0.1667, 0.4301], ["N", 0.1667, 0.6667, 0.4181], ["N", 0.3333, 1.0, 0.4181], ["N", 0.1667, 0.1667, 0.4181], ["N", 0.3333, 0.5, 0.4181], ["N", 0.5, 0.8333, 0.4181], ["N", 0.5, 0.3333, 0.4181], ["N", 0.6667, 0.6667, 0.4181], ["N", 0.8333, 1.0, 0.4181], ["N", 0.6667, 0.1667, 0.4181], ["N", 0.8333, 0.5, 0.4181], ["N", 0.0, 0.8333, 0.4181], ["N", 1.0, 0.3333, 0.4181], ["Ga", 0.1667, 0.6667, 0.3813], ["Ga", 0.3333, 1.0, 0.3813], ["Ga", 0.1667, 0.1667, 0.3813], ["Ga", 0.3333, 0.5, 0.3813], ["Ga", 0.5, 0.8333, 0.3813], ["Ga", 0.5, 0.3333, 0.3813], ["Ga", 0.6667, 0.6667, 0.3813], ["Ga", 0.8333, 1.0, 0.3813], ["Ga", 0.6667, 0.1667, 0.3813], ["Ga", 0.8333, 0.5, 0.3813], ["Ga", 0.0, 0.8333, 0.3813], ["Ga", 1.0, 0.3333, 0.3813], ["N", 0.0, 0.5, 0.3692], ["N", 0.1667, 0.8333, 0.3692], ["N", 0.0, 0.0, 0.3692], ["N", 0.1667, 0.3333, 0.3692], ["N", 0.3333, 0.6667, 0.3692], ["N", 0.3333, 0.1667, 0.3692], ["N", 0.5, 0.5, 0.3692], ["N", 0.6667, 0.8333, 0.3692], ["N", 0.5, 0.0, 0.3692], ["N", 0.6667, 0.3333, 0.3692], ["N", 0.8333, 0.6667, 0.3692], ["N", 0.8333, 0.1667, 0.3692], ["Ga", 0.0, 0.5, 0.3324], ["Ga", 0.1667, 0.8333, 0.3324], ["Ga", 0.0, 0.0, 0.3324], ["Ga", 0.1667, 0.3333, 0.3324], ["Ga", 0.3333, 0.6667, 0.3324], ["Ga", 0.3333, 0.1667, 0.3324], ["Ga", 0.5, 0.5, 0.3324], ["Ga", 0.6667, 0.8333, 0.3324], ["Ga", 0.5, 0.0, 0.3324], ["Ga", 0.6667, 0.3333, 0.3324], ["Ga", 0.8333, 0.6667, 0.3324], ["Ga", 0.8333, 0.1667, 0.3324], ["N", 0.1667, 0.6667, 0.3204], ["N", 0.3333, 1.0, 0.3204], ["N", 0.1667, 0.1667, 0.3204], ["N", 0.3333, 0.5, 0.3204], ["N", 0.5, 0.8333, 0.3204], ["N", 0.5, 0.3333, 0.3204], ["N", 0.6667, 0.6667, 0.3204], ["N", 0.8333, 1.0, 0.3204], ["N", 0.6667, 0.1667, 0.3204], ["N", 0.8333, 0.5, 0.3204], ["N", 0.0, 0.8333, 0.3204], ["N", 1.0, 0.3333, 0.3204], ["H", 0.3333, 1.0, 0.3012], ["H", 0.1667, 0.1667, 0.3012], ["H", 0.3333, 0.5, 0.3012], ["H", 0.5, 0.8333, 0.3012], ["H", 0.6667, 0.6667, 0.3012], ["H", 0.6667, 0.1667, 0.3012], ["H", 0.8333, 0.5, 0.3012], ["H", 0.0, 0.8333, 0.3012], ["H", 1.0, 0.3333, 0.3012], ["Ga", 0.999, 0.5062, 0.9944], ["Ga", 0.1589, 0.8489, 0.0019], ["Ga", 0.0145, 0.9981, 0.0013], ["Ga", 0.1653, 0.3366, 0.0006], ["Ga", 0.3367, 0.6688, 0.9994], ["Ga", 0.3059, 0.1399, 0.9986], ["Ga", 0.4946, 0.4941, 0.9977], ["Ga", 0.6711, 0.8327, 0.0007], ["Ga", 0.4959, 0.9974, 0.9986], ["Ga", 0.6626, 0.3324, 0.0108], ["Ga", 0.8275, 0.661, 0.9978], ["Ga", 0.8359, 0.1666, 0.9967], ["N", 0.1665, 0.6743, 0.0094], ["N", 0.337, 0.9985, 0.0138], ["N", 0.1656, 0.1735, 0.0137], ["N", 0.3335, 0.5021, 0.0124], ["N", 0.5038, 0.8361, 0.0115], ["N", 0.4866, 0.3207, 0.0102], ["N", 0.6614, 0.6593, 0.012], ["N", 0.8415, 0.0035, 0.0105], ["N", 0.6668, 0.1638, 0.0114], ["N", 0.8327, 0.4993, 0.0121], ["N", 0.9845, 0.8212, 0.0144], ["N", 0.9965, 0.3383, 0.0102], ["Ga", 0.1667, 0.6674, 0.0474], ["Ga", 0.3345, 0.0003, 0.0495], ["Ga", 0.1666, 0.168, 0.0495], ["Ga", 0.3336, 0.5006, 0.0486], ["Ga", 0.5, 0.8332, 0.0484], ["Ga", 0.4936, 0.332, 0.049], ["Ga", 0.6665, 0.6654, 0.0482], ["Ga", 0.8352, 0.001, 0.048], ["Ga", 0.6669, 0.1619, 0.0492], ["Ga", 0.8386, 0.505, 0.0492], ["Ga", 0.9976, 0.8316, 0.0499], ["Ga", 0.9991, 0.3345, 0.0474], ["N", 0.0, 0.5, 0.0609], ["N", 0.1667, 0.8333, 0.0609], ["N", 0.0, 0.0, 0.0609], ["N", 0.1667, 0.3333, 0.0609], ["N", 0.3333, 0.6667, 0.0609], ["N", 0.3333, 0.1667, 0.0609], ["N", 0.5, 0.5, 0.0609], ["N", 0.6667, 0.8333, 0.0609], ["N", 0.5, 0.0, 0.0609], ["N", 0.6667, 0.3333, 0.0609], ["N", 0.8333, 0.6667, 0.0609], ["N", 0.8333, 0.1667, 0.0609], ["Ga", 0.0, 0.5, 0.0977], ["Ga", 0.1667, 0.8333, 0.0977], ["Ga", 0.0, 0.0, 0.0977], ["Ga", 0.1667, 0.3333, 0.0977], ["Ga", 0.3333, 0.6667, 0.0977], ["Ga", 0.3333, 0.1667, 0.0977], ["Ga", 0.5, 0.5, 0.0977], ["Ga", 0.6667, 0.8333, 0.0977], ["Ga", 0.5, 0.0, 0.0977], ["Ga", 0.6667, 0.3333, 0.0977], ["Ga", 0.8333, 0.6667, 0.0977], ["Ga", 0.8333, 0.1667, 0.0977], ["N", 0.1667, 0.6667, 0.1098], ["N", 0.3333, 1.0, 0.1098], ["N", 0.1667, 0.1667, 0.1098], ["N", 0.3333, 0.5, 0.1098], ["N", 0.5, 0.8333, 0.1098], ["N", 0.5, 0.3333, 0.1098], ["N", 0.6667, 0.6667, 0.1098], ["N", 0.8333, 1.0, 0.1098], ["N", 0.6667, 0.1667, 0.1098], ["N", 0.8333, 0.5, 0.1098], ["N", 0.0, 0.8333, 0.1098], ["N", 1.0, 0.3333, 0.1098], ["Ga", 0.1667, 0.6667, 0.1466], ["Ga", 0.3333, 1.0, 0.1466], ["Ga", 0.1667, 0.1667, 0.1466], ["Ga", 0.3333, 0.5, 0.1466], ["Ga", 0.5, 0.8333, 0.1466], ["Ga", 0.5, 0.3333, 0.1466], ["Ga", 0.6667, 0.6667, 0.1466], ["Ga", 0.8333, 1.0, 0.1466], ["Ga", 0.6667, 0.1667, 0.1466], ["Ga", 0.8333, 0.5, 0.1466], ["Ga", 0.0, 0.8333, 0.1466], ["Ga", 1.0, 0.3333, 0.1466], ["N", 0.0, 0.5, 0.1586], ["N", 0.1667, 0.8333, 0.1586], ["N", 0.0, 0.0, 0.1586], ["N", 0.1667, 0.3333, 0.1586], ["N", 0.3333, 0.6667, 0.1586], ["N", 0.3333, 0.1667, 0.1586], ["N", 0.5, 0.5, 0.1586], ["N", 0.6667, 0.8333, 0.1586], ["N", 0.5, 0.0, 0.1586], ["N", 0.6667, 0.3333, 0.1586], ["N", 0.8333, 0.6667, 0.1586], ["N", 0.8333, 0.1667, 0.1586], ["Ga", 0.0, 0.5, 0.1955], ["Ga", 0.1667, 0.8333, 0.1955], ["Ga", 0.0, 0.0, 0.1955], ["Ga", 0.1667, 0.3333, 0.1955], ["Ga", 0.3333, 0.6667, 0.1955], ["Ga", 0.3333, 0.1667, 0.1955], ["Ga", 0.5, 0.5, 0.1955], ["Ga", 0.6667, 0.8333, 0.1955], ["Ga", 0.5, 0.0, 0.1955], ["Ga", 0.6667, 0.3333, 0.1955], ["Ga", 0.8333, 0.6667, 0.1955], ["Ga", 0.8333, 0.1667, 0.1955], ["N", 0.1667, 0.6667, 0.2075], ["N", 0.3333, 1.0, 0.2075], ["N", 0.1667, 0.1667, 0.2075], ["N", 0.3333, 0.5, 0.2075], ["N", 0.5, 0.8333, 0.2075], ["N", 0.5, 0.3333, 0.2075], ["N", 0.6667, 0.6667, 0.2075], ["N", 0.8333, 1.0, 0.2075], ["N", 0.6667, 0.1667, 0.2075], ["N", 0.8333, 0.5, 0.2075], ["N", 0.0, 0.8333, 0.2075], ["N", 1.0, 0.3333, 0.2075], ["H", 0.3333, 1.0, 0.2267], ["H", 0.1667, 0.1667, 0.2267], ["H", 0.3333, 0.5, 0.2267], ["H", 0.5, 0.8333, 0.2267], ["H", 0.6667, 0.6667, 0.2267], ["H", 0.6667, 0.1667, 0.2267], ["H", 0.8333, 0.5, 0.2267], ["H", 0.0, 0.8333, 0.2267], ["H", 1.0, 0.3333, 0.2267], ["O", 0.1511, 0.016, 0.7726], ["N", 0.1532, 0.9888, 0.9759], ["N", 0.9798, 0.5972, 0.6067], ["N", 0.1533, 0.8395, 0.5646], ["Ba", 0.3365, 0.6514, 0.7456], ["Ba", 0.0436, 0.7623, 0.748], ["Ba", 0.4139, 0.6577, 0.6669], ["Al", 0.8124, 0.4393, 0.5903], ["O", 0.7133, 0.3583, 0.7357], ["O", 0.1822, 0.3498, 0.9663], ["O", 0.7106, 0.0205, 0.8062], ["O", 0.0015, 0.1985, 0.6079], ["O", 0.7752, 0.4447, 0.9186], ["O", 0.0807, 0.214, 0.7546], ["Al", 0.5143, 0.533, 0.8385], ["O", 0.981, 0.2611, 0.7996], ["Al", 0.1727, 0.0041, 0.5763], ["Ba", 0.5307, 0.4777, 0.7287], ["N", 0.6789, 0.3357, 0.5651], ["O", 0.8365, 0.6475, 0.5637], ["O", 0.4152, 0.41, 0.8133], ["O", 0.3023, 0.0503, 0.6695], ["O", 0.7132, 0.595, 0.6943], ["Al", 0.4091, 0.5477, 0.7951], ["Ba", 0.5161, 0.4575, 0.9089], ["O", 0.8311, 0.1367, 0.7013], ["O", 0.4838, 0.6623, 0.8235], ["Ba", 0.9412, 0.9054, 0.9409], ["Al", 0.5374, 0.5128, 0.6175], ["Ba", 0.3161, 0.9323, 0.6259], ["Ba", 0.5942, 0.3282, 0.805], ["O", 0.6308, 0.6562, 0.5954], ["O", 0.0203, 0.0226, 0.5643], ["Al", 0.6453, 0.3289, 0.6292], ["O", 0.2012, 0.346, 0.5618], ["O", 0.2934, 0.482, 0.9209], ["Al", 0.9915, 0.0444, 0.5979], ["N", 0.8166, 0.6584, 0.9622], ["O", 0.8164, 0.9273, 0.6069], ["Al", 0.2607, 0.0471, 0.7036], ["Ba", 0.1826, 0.1989, 0.8102], ["O", 0.8152, 0.1654, 0.962], ["N", 0.1012, 0.0445, 0.7136], ["N", 0.4392, 0.215, 0.7085], ["N", 0.9905, 0.5234, 0.9593], ["O", 0.9913, 0.4087, 0.7501], ["O", 0.8098, 0.3192, 0.6144], ["O", 0.3492, 0.6595, 0.9644], ["Al", 0.8068, 0.2033, 0.8086], ["O", 0.6142, 0.1464, 0.6739], ["O", 0.6887, 0.8253, 0.9666], ["O", 0.4387, 0.1321, 0.7583], ["N", 0.3406, 0.1717, 0.5666], ["Ba", 0.7688, 0.062, 0.7555], ["N", 0.7927, 0.4698, 0.6528], ["Al", 0.6444, 0.0409, 0.6965], ["Ba", 0.8058, 0.1579, 0.5743], ["Ba", 0.7321, 0.0634, 0.6383], ["Ba", 0.164, 0.8429, 0.8807], ["N", 0.2305, 0.491, 0.7859], ["O", 0.4994, 0.4728, 0.5597], ["Ba", 0.8252, 0.8671, 0.7024], ["Ba", 0.4616, 0.8823, 0.8131], ["Ba", 0.229, 0.7915, 0.9473], ["O", 0.7532, 0.258, 0.7808], ["O", 0.6173, 0.8903, 0.6803], ["Al", 0.3891, 0.956, 0.7417], ["Ba", 0.7507, 0.7562, 0.7944], ["Ba", 0.8196, 0.485, 0.8674], ["N", 0.3079, 0.8579, 0.7709], ["O", 0.9858, 0.5046, 0.5623], ["N", 0.4941, 0.4972, 0.9619], ["N", 0.6679, 0.4628, 0.6063], ["O", 0.5232, 0.1679, 0.6126], ["N", 0.5345, 0.6327, 0.7693], ["O", 0.0818, 0.6255, 0.8576], ["O", 0.0075, 0.7355, 0.9192], ["O", 0.3563, 0.0822, 0.8116], ["O", 0.8896, 0.9064, 0.7512], ["Al", 0.0168, 0.6722, 0.575], ["O", 0.4823, 0.0074, 0.9641], ["Al", 0.6596, 0.5044, 0.6659], ["Ba", 0.0443, 0.5393, 0.8121], ["N", 0.1207, 0.999, 0.6098], ["Al", 0.4705, 0.8575, 0.5753], ["Al", 0.0777, 0.3497, 0.7718], ["O", 0.6447, 0.8657, 0.5631], ["Al", 0.3086, 0.0206, 0.781], ["N", 0.3586, 0.3996, 0.6089], ["Al", 0.8346, 0.4028, 0.7606], ["Al", 0.4774, 0.1856, 0.6766], ["Al", 0.343, 0.3392, 0.5763], ["Al", 0.8939, 0.5867, 0.9394], ["O", 0.4367, 0.4839, 0.8675], ["Ba", 0.0129, 0.3436, 0.9346], ["N", 0.5122, 0.0278, 0.5638], ["O", 0.5226, 0.3253, 0.6552], ["Al", 0.6481, 0.8181, 0.5954], ["O", 0.2585, 0.8989, 0.7185], ["Ba", 0.1855, 0.4972, 0.5964], ["Ba", 0.2925, 0.5924, 0.8797], ["N", 0.5155, 0.8527, 0.609], ["Ba", 0.8662, 0.3919, 0.693], ["Ba", 0.215, 0.2142, 0.6402], ["Ba", 0.6566, 0.2702, 0.9545], ["Al", 0.5543, 0.1999, 0.7315], ["Al", 0.5114, 0.1793, 0.5782], ["O", 0.6593, 0.7076, 0.9219], ["Ba", 0.5673, 0.8822, 0.9325], ["Al", 0.6555, 0.6603, 0.9541], ["O", 0.062, 0.4649, 0.6526], ["N", 0.5613, 0.033, 0.7269], ["Al", 0.0648, 0.0502, 0.7474], ["O", 0.6837, 0.5574, 0.8357], ["O", 0.5944, 0.5947, 0.6474], ["O", 0.3412, 0.5162, 0.706], ["O", 0.3414, 0.8187, 0.9018], ["Ba", 0.8701, 0.7368, 0.6262], ["Al", 0.9374, 0.4775, 0.6344], ["Ba", 0.1136, 0.2868, 0.7065], ["Al", 0.3323, 0.4977, 0.9534], ["O", 0.3437, 0.6959, 0.5625], ["O", 0.8721, 0.5566, 0.7765], ["O", 0.7972, 0.3107, 0.8321], ["Al", 0.6595, 0.5362, 0.5757]]}, "structure_after_r2scan": {"lattice_angstrom": [[9.567, 5.524, 0.0], [-9.567, 5.524, 0.0], [0.0, 0.0, 53.152]], "sites_fractional": [["Ga", 0.0, 0.5021, 0.5278], ["Ga", 0.17, 0.8343, 0.5304], ["Ga", 0.0046, 0.0028, 0.5298], ["Ga", 0.1742, 0.3349, 0.5284], ["Ga", 0.334, 0.6703, 0.5286], ["Ga", 0.3375, 0.1667, 0.5303], ["Ga", 0.4983, 0.4964, 0.5262], ["Ga", 0.6607, 0.8337, 0.5293], ["Ga", 0.4997, 0.005, 0.5295], ["Ga", 0.6723, 0.3374, 0.5304], ["Ga", 0.8365, 0.668, 0.5284], ["Ga", 0.8344, 0.1677, 0.5172], ["N", 0.1666, 0.6673, 0.516], ["N", 0.3326, 0.0006, 0.5162], ["N", 0.1694, 0.1664, 0.5164], ["N", 0.3354, 0.5041, 0.5155], ["N", 0.5009, 0.8381, 0.5157], ["N", 0.5029, 0.3305, 0.5157], ["N", 0.6681, 0.6697, 0.5173], ["N", 0.8345, 0.9981, 0.5168], ["N", 0.668, 0.1705, 0.5151], ["N", 0.8338, 0.5015, 0.5156], ["N", 0.9999, 0.8356, 0.5167], ["N", 0.0053, 0.3357, 0.5161], ["Ga", 0.1675, 0.6683, 0.4796], ["Ga", 0.3323, 0.9999, 0.4799], ["Ga", 0.168, 0.1663, 0.4798], ["Ga", 0.334, 0.5016, 0.4791], ["Ga", 0.4995, 0.8341, 0.4795], ["Ga", 0.4997, 0.3315, 0.4795], ["Ga", 0.6673, 0.6669, 0.4797], ["Ga", 0.8338, 0.9952, 0.4785], ["Ga", 0.6619, 0.1671, 0.4783], ["Ga", 0.8325, 0.4998, 0.4793], ["Ga", 0.0007, 0.8333, 0.4799], ["Ga", 0.0051, 0.3381, 0.4782], ["N", 0.0, 0.5, 0.467], ["N", 0.1667, 0.8333, 0.467], ["N", 0.0, 0.0, 0.467], ["N", 0.1667, 0.3333, 0.467], ["N", 0.3333, 0.6667, 0.467], ["N", 0.3333, 0.1667, 0.467], ["N", 0.5, 0.5, 0.467], ["N", 0.6667, 0.8333, 0.467], ["N", 0.5, 0.0, 0.467], ["N", 0.6667, 0.3333, 0.467], ["N", 0.8333, 0.6667, 0.467], ["N", 0.8333, 0.1667, 0.467], ["Ga", 0.0, 0.5, 0.4301], ["Ga", 0.1667, 0.8333, 0.4301], ["Ga", 0.0, 0.0, 0.4301], ["Ga", 0.1667, 0.3333, 0.4301], ["Ga", 0.3333, 0.6667, 0.4301], ["Ga", 0.3333, 0.1667, 0.4301], ["Ga", 0.5, 0.5, 0.4301], ["Ga", 0.6667, 0.8333, 0.4301], ["Ga", 0.5, 0.0, 0.4301], ["Ga", 0.6667, 0.3333, 0.4301], ["Ga", 0.8333, 0.6667, 0.4301], ["Ga", 0.8333, 0.1667, 0.4301], ["N", 0.1667, 0.6667, 0.4181], ["N", 0.3333, 1.0, 0.4181], ["N", 0.1667, 0.1667, 0.4181], ["N", 0.3333, 0.5, 0.4181], ["N", 0.5, 0.8333, 0.4181], ["N", 0.5, 0.3333, 0.4181], ["N", 0.6667, 0.6667, 0.4181], ["N", 0.8333, 1.0, 0.4181], ["N", 0.6667, 0.1667, 0.4181], ["N", 0.8333, 0.5, 0.4181], ["N", 0.0, 0.8333, 0.4181], ["N", 1.0, 0.3333, 0.4181], ["Ga", 0.1667, 0.6667, 0.3813], ["Ga", 0.3333, 1.0, 0.3813], ["Ga", 0.1667, 0.1667, 0.3813], ["Ga", 0.3333, 0.5, 0.3813], ["Ga", 0.5, 0.8333, 0.3813], ["Ga", 0.5, 0.3333, 0.3813], ["Ga", 0.6667, 0.6667, 0.3813], ["Ga", 0.8333, 1.0, 0.3813], ["Ga", 0.6667, 0.1667, 0.3813], ["Ga", 0.8333, 0.5, 0.3813], ["Ga", 0.0, 0.8333, 0.3813], ["Ga", 1.0, 0.3333, 0.3813], ["N", 0.0, 0.5, 0.3692], ["N", 0.1667, 0.8333, 0.3692], ["N", 0.0, 0.0, 0.3692], ["N", 0.1667, 0.3333, 0.3692], ["N", 0.3333, 0.6667, 0.3692], ["N", 0.3333, 0.1667, 0.3692], ["N", 0.5, 0.5, 0.3692], ["N", 0.6667, 0.8333, 0.3692], ["N", 0.5, 0.0, 0.3692], ["N", 0.6667, 0.3333, 0.3692], ["N", 0.8333, 0.6667, 0.3692], ["N", 0.8333, 0.1667, 0.3692], ["Ga", 0.0, 0.5, 0.3324], ["Ga", 0.1667, 0.8333, 0.3324], ["Ga", 0.0, 0.0, 0.3324], ["Ga", 0.1667, 0.3333, 0.3324], ["Ga", 0.3333, 0.6667, 0.3324], ["Ga", 0.3333, 0.1667, 0.3324], ["Ga", 0.5, 0.5, 0.3324], ["Ga", 0.6667, 0.8333, 0.3324], ["Ga", 0.5, 0.0, 0.3324], ["Ga", 0.6667, 0.3333, 0.3324], ["Ga", 0.8333, 0.6667, 0.3324], ["Ga", 0.8333, 0.1667, 0.3324], ["N", 0.1667, 0.6667, 0.3204], ["N", 0.3333, 1.0, 0.3204], ["N", 0.1667, 0.1667, 0.3204], ["N", 0.3333, 0.5, 0.3204], ["N", 0.5, 0.8333, 0.3204], ["N", 0.5, 0.3333, 0.3204], ["N", 0.6667, 0.6667, 0.3204], ["N", 0.8333, 1.0, 0.3204], ["N", 0.6667, 0.1667, 0.3204], ["N", 0.8333, 0.5, 0.3204], ["N", 0.0, 0.8333, 0.3204], ["N", 1.0, 0.3333, 0.3204], ["H", 0.3333, 1.0, 0.3012], ["H", 0.1667, 0.1667, 0.3012], ["H", 0.3333, 0.5, 0.3012], ["H", 0.5, 0.8333, 0.3012], ["H", 0.6667, 0.6667, 0.3012], ["H", 0.6667, 0.1667, 0.3012], ["H", 0.8333, 0.5, 0.3012], ["H", 0.0, 0.8333, 0.3012], ["H", 1.0, 0.3333, 0.3012], ["Ga", 0.9993, 0.5039, 0.9943], ["Ga", 0.1599, 0.8483, 0.0012], ["Ga", 0.0147, 0.9969, 0.0007], ["Ga", 0.1665, 0.3357, 0.0004], ["Ga", 0.3378, 0.6668, 0.9991], ["Ga", 0.3059, 0.139, 0.9983], ["Ga", 0.4959, 0.4933, 0.9975], ["Ga", 0.6716, 0.8305, 0.0003], ["Ga", 0.4951, 0.9951, 0.9987], ["Ga", 0.6634, 0.3316, 0.0108], ["Ga", 0.8283, 0.6602, 0.9976], ["Ga", 0.8355, 0.1646, 0.9968], ["N", 0.1677, 0.6736, 0.0091], ["N", 0.3367, 0.9979, 0.0138], ["N", 0.1657, 0.1718, 0.0135], ["N", 0.3347, 0.5008, 0.0123], ["N", 0.5046, 0.8344, 0.0113], ["N", 0.4876, 0.3203, 0.0103], ["N", 0.6625, 0.6581, 0.0119], ["N", 0.8415, 0.0016, 0.0104], ["N", 0.6666, 0.1625, 0.0114], ["N", 0.8338, 0.4986, 0.0119], ["N", 0.9859, 0.8209, 0.0142], ["N", 0.9972, 0.3366, 0.0101], ["Ga", 0.1669, 0.6677, 0.0471], ["Ga", 0.3343, 0.0001, 0.0494], ["Ga", 0.1664, 0.1678, 0.0493], ["Ga", 0.3337, 0.5005, 0.0485], ["Ga", 0.5002, 0.8329, 0.0482], ["Ga", 0.4932, 0.3319, 0.0488], ["Ga", 0.6666, 0.6653, 0.0481], ["Ga", 0.8353, 0.0006, 0.0478], ["Ga", 0.6668, 0.1616, 0.0491], ["Ga", 0.8388, 0.5052, 0.049], ["Ga", 0.9978, 0.8316, 0.0497], ["Ga", 0.9993, 0.3343, 0.0473], ["N", 0.0, 0.5, 0.0609], ["N", 0.1667, 0.8333, 0.0609], ["N", 0.0, 0.0, 0.0609], ["N", 0.1667, 0.3333, 0.0609], ["N", 0.3333, 0.6667, 0.0609], ["N", 0.3333, 0.1667, 0.0609], ["N", 0.5, 0.5, 0.0609], ["N", 0.6667, 0.8333, 0.0609], ["N", 0.5, 0.0, 0.0609], ["N", 0.6667, 0.3333, 0.0609], ["N", 0.8333, 0.6667, 0.0609], ["N", 0.8333, 0.1667, 0.0609], ["Ga", 0.0, 0.5, 0.0977], ["Ga", 0.1667, 0.8333, 0.0977], ["Ga", 0.0, 0.0, 0.0977], ["Ga", 0.1667, 0.3333, 0.0977], ["Ga", 0.3333, 0.6667, 0.0977], ["Ga", 0.3333, 0.1667, 0.0977], ["Ga", 0.5, 0.5, 0.0977], ["Ga", 0.6667, 0.8333, 0.0977], ["Ga", 0.5, 0.0, 0.0977], ["Ga", 0.6667, 0.3333, 0.0977], ["Ga", 0.8333, 0.6667, 0.0977], ["Ga", 0.8333, 0.1667, 0.0977], ["N", 0.1667, 0.6667, 0.1098], ["N", 0.3333, 1.0, 0.1098], ["N", 0.1667, 0.1667, 0.1098], ["N", 0.3333, 0.5, 0.1098], ["N", 0.5, 0.8333, 0.1098], ["N", 0.5, 0.3333, 0.1098], ["N", 0.6667, 0.6667, 0.1098], ["N", 0.8333, 1.0, 0.1098], ["N", 0.6667, 0.1667, 0.1098], ["N", 0.8333, 0.5, 0.1098], ["N", 0.0, 0.8333, 0.1098], ["N", 1.0, 0.3333, 0.1098], ["Ga", 0.1667, 0.6667, 0.1466], ["Ga", 0.3333, 1.0, 0.1466], ["Ga", 0.1667, 0.1667, 0.1466], ["Ga", 0.3333, 0.5, 0.1466], ["Ga", 0.5, 0.8333, 0.1466], ["Ga", 0.5, 0.3333, 0.1466], ["Ga", 0.6667, 0.6667, 0.1466], ["Ga", 0.8333, 1.0, 0.1466], ["Ga", 0.6667, 0.1667, 0.1466], ["Ga", 0.8333, 0.5, 0.1466], ["Ga", 0.0, 0.8333, 0.1466], ["Ga", 1.0, 0.3333, 0.1466], ["N", 0.0, 0.5, 0.1586], ["N", 0.1667, 0.8333, 0.1586], ["N", 0.0, 0.0, 0.1586], ["N", 0.1667, 0.3333, 0.1586], ["N", 0.3333, 0.6667, 0.1586], ["N", 0.3333, 0.1667, 0.1586], ["N", 0.5, 0.5, 0.1586], ["N", 0.6667, 0.8333, 0.1586], ["N", 0.5, 0.0, 0.1586], ["N", 0.6667, 0.3333, 0.1586], ["N", 0.8333, 0.6667, 0.1586], ["N", 0.8333, 0.1667, 0.1586], ["Ga", 0.0, 0.5, 0.1955], ["Ga", 0.1667, 0.8333, 0.1955], ["Ga", 0.0, 0.0, 0.1955], ["Ga", 0.1667, 0.3333, 0.1955], ["Ga", 0.3333, 0.6667, 0.1955], ["Ga", 0.3333, 0.1667, 0.1955], ["Ga", 0.5, 0.5, 0.1955], ["Ga", 0.6667, 0.8333, 0.1955], ["Ga", 0.5, 0.0, 0.1955], ["Ga", 0.6667, 0.3333, 0.1955], ["Ga", 0.8333, 0.6667, 0.1955], ["Ga", 0.8333, 0.1667, 0.1955], ["N", 0.1667, 0.6667, 0.2075], ["N", 0.3333, 1.0, 0.2075], ["N", 0.1667, 0.1667, 0.2075], ["N", 0.3333, 0.5, 0.2075], ["N", 0.5, 0.8333, 0.2075], ["N", 0.5, 0.3333, 0.2075], ["N", 0.6667, 0.6667, 0.2075], ["N", 0.8333, 1.0, 0.2075], ["N", 0.6667, 0.1667, 0.2075], ["N", 0.8333, 0.5, 0.2075], ["N", 0.0, 0.8333, 0.2075], ["N", 1.0, 0.3333, 0.2075], ["H", 0.3333, 1.0, 0.2267], ["H", 0.1667, 0.1667, 0.2267], ["H", 0.3333, 0.5, 0.2267], ["H", 0.5, 0.8333, 0.2267], ["H", 0.6667, 0.6667, 0.2267], ["H", 0.6667, 0.1667, 0.2267], ["H", 0.8333, 0.5, 0.2267], ["H", 0.0, 0.8333, 0.2267], ["H", 1.0, 0.3333, 0.2267], ["O", 0.1414, 0.0049, 0.7779], ["N", 0.1536, 0.9869, 0.9754], ["N", 0.9705, 0.585, 0.6076], ["N", 0.1473, 0.8315, 0.5654], ["Ba", 0.3232, 0.631, 0.7468], ["Ba", 0.034, 0.7362, 0.7491], ["Ba", 0.392, 0.6265, 0.6693], ["Al", 0.8046, 0.4287, 0.5928], ["O", 0.7028, 0.3344, 0.7406], ["O", 0.1851, 0.3487, 0.966], ["O", 0.7187, 0.0217, 0.8158], ["O", 0.0013, 0.1908, 0.6089], ["O", 0.7693, 0.4373, 0.9192], ["O", 0.0289, 0.1705, 0.7573], ["Al", 0.4922, 0.4976, 0.8408], ["O", 0.9958, 0.2655, 0.805], ["Al", 0.1689, 0.9968, 0.5773], ["Ba", 0.5053, 0.4419, 0.7317], ["N", 0.6737, 0.3374, 0.5662], ["O", 0.8313, 0.6402, 0.5643], ["O", 0.4697, 0.4283, 0.8089], ["O", 0.2898, 0.0316, 0.6732], ["O", 0.6895, 0.5606, 0.6981], ["Al", 0.4173, 0.5498, 0.7965], ["Ba", 0.5173, 0.4591, 0.9046], ["O", 0.8184, 0.11, 0.7018], ["O", 0.4363, 0.6181, 0.8301], ["Ba", 0.9446, 0.898, 0.9392], ["Al", 0.5338, 0.5054, 0.6187], ["Ba", 0.3077, 0.921, 0.6279], ["Ba", 0.5869, 0.2817, 0.8148], ["O", 0.6297, 0.647, 0.5967], ["O", 0.0171, 0.0171, 0.5653], ["Al", 0.6384, 0.3161, 0.6313], ["O", 0.1987, 0.3428, 0.5622], ["O", 0.2987, 0.4808, 0.9201], ["Al", 0.9884, 0.0346, 0.5994], ["N", 0.82, 0.6563, 0.9618], ["O", 0.8129, 0.9192, 0.6085], ["Al", 0.2505, 0.024, 0.7076], ["Ba", 0.2058, 0.2163, 0.8138], ["O", 0.8127, 0.1615, 0.9622], ["N", 0.0897, 0.0161, 0.7187], ["N", 0.4313, 0.1912, 0.7128], ["N", 0.9899, 0.5171, 0.9591], ["O", 0.9917, 0.411, 0.7564], ["O", 0.8033, 0.3076, 0.6164], ["O", 0.3519, 0.6552, 0.9643], ["Al", 0.8225, 0.2029, 0.8147], ["O", 0.5988, 0.1206, 0.6777], ["O", 0.6904, 0.8193, 0.9662], ["O", 0.4277, 0.1033, 0.7633], ["N", 0.3367, 0.1657, 0.5674], ["Ba", 0.7318, 0.9992, 0.765], ["N", 0.7862, 0.4541, 0.6552], ["Al", 0.6299, 0.0142, 0.7003], ["Ba", 0.8111, 0.1544, 0.5765], ["Ba", 0.7118, 0.0391, 0.6411], ["Ba", 0.1895, 0.8574, 0.8787], ["N", 0.2451, 0.4447, 0.7829], ["O", 0.4956, 0.4674, 0.5605], ["Ba", 0.8031, 0.838, 0.7065], ["Ba", 0.4672, 0.8557, 0.8148], ["Ba", 0.2285, 0.7803, 0.946], ["O", 0.7538, 0.2407, 0.7866], ["O", 0.5947, 0.8594, 0.6844], ["Al", 0.3774, 0.9315, 0.7463], ["Ba", 0.7572, 0.7089, 0.7968], ["Ba", 0.8458, 0.5003, 0.8717], ["N", 0.2814, 0.827, 0.7745], ["O", 0.9892, 0.5017, 0.5624], ["N", 0.4969, 0.4923, 0.9615], ["N", 0.6608, 0.4511, 0.6083], ["O", 0.5165, 0.1578, 0.6138], ["N", 0.5417, 0.6977, 0.777], ["O", 0.1104, 0.6398, 0.8566], ["O", 0.0069, 0.7228, 0.9177], ["O", 0.3452, 0.0523, 0.8166], ["O", 0.8769, 0.8654, 0.7554], ["Al", 0.009, 0.6629, 0.5758], ["O", 0.4788, 0.0017, 0.9642], ["Al", 0.6493, 0.4851, 0.6683], ["Ba", 0.062, 0.5417, 0.8121], ["N", 0.1186, 0.9904, 0.6109], ["Al", 0.4719, 0.8546, 0.5758], ["Al", 0.0668, 0.3239, 0.7739], ["O", 0.6452, 0.8605, 0.5637], ["Al", 0.291, 0.9928, 0.7859], ["N", 0.3547, 0.3936, 0.6099], ["Al", 0.823, 0.3829, 0.7659], ["Al", 0.4656, 0.1652, 0.6802], ["Al", 0.3382, 0.3338, 0.5771], ["Al", 0.8935, 0.5799, 0.9392], ["O", 0.3679, 0.391, 0.8628], ["Ba", 0.0124, 0.336, 0.935], ["N", 0.5144, 0.0259, 0.5645], ["O", 0.5149, 0.3053, 0.6583], ["Al", 0.6467, 0.8091, 0.5959], ["O", 0.2531, 0.8768, 0.7218], ["Ba", 0.1857, 0.4985, 0.5973], ["Ba", 0.2945, 0.5845, 0.8774], ["N", 0.5143, 0.8451, 0.6093], ["Ba", 0.8432, 0.3662, 0.6964], ["Ba", 0.2147, 0.2114, 0.6412], ["Ba", 0.6502, 0.2642, 0.9546], ["Al", 0.5451, 0.1742, 0.7364], ["Al", 0.5079, 0.1738, 0.5793], ["O", 0.6606, 0.7032, 0.9211], ["Ba", 0.5711, 0.8813, 0.9328], ["Al", 0.6572, 0.6549, 0.9532], ["O", 0.0718, 0.47, 0.6521], ["N", 0.5535, 0.0088, 0.7317], ["Al", 0.0451, 0.0199, 0.7523], ["O", 0.6614, 0.5378, 0.8495], ["O", 0.5877, 0.5782, 0.6494], ["O", 0.3269, 0.4831, 0.7081], ["O", 0.3509, 0.8177, 0.9013], ["Ba", 0.8629, 0.7235, 0.6282], ["Al", 0.9333, 0.4676, 0.6363], ["Ba", 0.0901, 0.2485, 0.7101], ["Al", 0.3361, 0.4944, 0.9526], ["O", 0.3451, 0.6949, 0.5626], ["O", 0.8522, 0.5374, 0.7813], ["O", 0.8205, 0.3195, 0.8373], ["Al", 0.6545, 0.5209, 0.5766]]}, "definitions": "The barrier for holes is the channel's valence edge less the insulator's, and that for electrons is the insulator's conduction edge less the channel's. By our own rule, the glass's valence edge passes over one filled level for every 20 anions, which in oxides usually puts it 0.2 to 0.7 eV under the highest, and with nitrogen can put it further. Its conduction edge passes over up to as many empty levels that are spread over fewer than ten atoms.", "run_times": ["r²SCAN and HSE06 on the channel's crystal (4 atoms): 11 s on 16 vCPUs (Intel Xeon).", "melt, quench and vibrations of the glass with PET-MAD, 6 runs (108 atoms): 1,152 to 2,392 s each on 4 vCPUs (AMD EPYC, Intel Xeon).", "r²SCAN relaxation of the glass in the DFT code, 6 runs (108 atoms): 239 to 1,113 s each on 16 vCPUs (AMD EPYC, Intel Xeon).", "levels of the glass in the DFT code, once with HSE06 and twice with dielectric-dependent PBE0, 6 runs (108 atoms): 240 to 511 s each on 16 vCPUs (AMD EPYC, Intel Xeon).", "melt and quench of the insulator on the channel with PET-MAD, 10 runs (293 atoms): 1,005 to 2,079 s each on 16 vCPUs (AMD EPYC, Intel Xeon).", "r²SCAN relaxation of the stack in the DFT code, 10 runs (383 atoms): 418 to 1,424 s each on 16 vCPUs (AMD EPYC, Intel Xeon)."]}